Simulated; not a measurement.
{"subject": "A step of wet etching: the Si–N bond of Si(NH₂)F₂–N(SiH₃)₂, attacked in water by water, with 3 further water molecules", "context": "The cluster is a free molecule that stands for one site of silicon nitride, with no lattice to hold it. The etchant is met in rinses and every aqueous bath. Clusters and etchants are crossed systematically, so this needn't be a workable etch, and one step's rate isn't a film's etch rate.", "cluster_smiles": "N[Si:1](F)(F)[N:2]([SiH3])[SiH3]", "etchant_smiles": "[OH2:3]", "numbered_atoms": "1 is the centre, 2 leaves it, and 3 or an atom like it attacks. Protons on N, O, S and halogens are free to move, so the names are of the starting forms.", "total_charge": 0, "method": {"search": "A learned potential (OrbMol-v2), with a correction for the solvent that we fitted to DFT, searched at random for the complexes, intermediates and saddles, with protons passing directly or by way of the other molecules. It kept only paths on which the named etchant breaks the named bond, though a water may bind the centre too, and which leave the cluster's other bonds whole. So an attack by another of the molecules, on another bond or on a capping group may be faster. Most of that search ran on a quicker network that we taught to copy the potential, which then refined the lowest. All structures are closed shells, so no path by way of radicals, or of the solid's own electrons and holes, was searched.", "structures_and_vibrations": "B3LYP-D4 in PySCF, in a C-PCM continuum of water with SMD's radii (but at least 2 Å for metals), then converged the lowest candidates, followed each saddle downhill to both its ends by relaxations in short steps, and gave the vibrations, by differences of its forces. Its basis is def2-SVP on H to F, and def2-TZVP on heavier atoms without the main groups' f functions, with diffuse functions on N, chalcogens and halogens. Every structure, vibration and energy here is from DFT or beyond. ", "energies": "Final energies are single points by PySCF, in the def2-TZVPD basis with density fitting, in SMD's continuum of water at 25 °C, with SMD18's radii for Br and I and at least 2 Å for each metal. Elements past Kr have def2's scalar-relativistic core potentials, and there is no other relativity, no spin–orbit coupling and no counterpoise correction. The second continuum is C-PCM, with 1.2 times the van der Waals radii (1.32 Å for H, and at least 2.4 Å for metals) and no surface tensions. The values in a vacuum are on the same structures. There most ions with two or more negative charges don't bind their last electrons, which only the basis holds in. CCSD(T) is a composite estimate of its basis limit in a vacuum, with ωB97M-V's solvation energy added: Hartree–Fock in quadruple zeta, MP2's correlation extrapolated from triple and quadruple zeta (both by PySCF), and Psi4's DLPNO-CCSD(T) less its local MP2 in triple zeta, with its normal cut-offs, but for a tight one on pairs and looser ones on triples. The bases are jun-cc-pV(n+d)Z for H, B to F and Al to Cl, cc-pwCVnZ for the d block, and aug-cc-pwCVnZ less its highest diffuse shell for the heavier p block, with core potentials from Cu on. The d block's outer cores and the heavier p block's d shells are correlated, and other cores are frozen. On 14 small reactions of ours, the local approximation was 0.014 eV (0.6% of their mean size) from canonical CCSD(T) on average, and at most 0.04 eV (3%), and bound every complex a little too weakly.", "charges_and_bond_orders": "Charges, Wiberg's bond orders (both in intrinsic atomic orbitals) and frontier levels are ωB97M-V's in SMD. Atoms are numbered by their lines in that point's own structure, and angles are in degrees.", "free_energies": "A free energy adds to each method's energy the zero-point and thermal terms of a rigid rotor and harmonic oscillator, with Grimme's free-rotor entropy for soft modes, at 1 mol/L. Each state is the lowest arrangement that was found for it, with no symmetry number or entropy of conformers, so values are for one bond. Changes of conformer and of hydrogen bonds, the moves of protons away from an intermediate's centre or within the reactants' and products' complexes, and a metal's uptake of water are all taken to be fast.", "barriers_and_rates": "The barrier is the largest rise in free energy along the path, from the separate reactants, their complex, or any intermediate that is reached before that rise's top. B3LYP-D4, with estimated thermal terms, judges which minima off the path are so reached. But where such a minimum seemed deep enough to raise the barrier, and its way in lay within about 30 kJ/mol of that top, ωB97M-V at 25 °C settles it for all methods. Every method's barrier is along the path that is lowest by ωB97M-V, which needn't be its own lowest. Rates are Eyring's, with no tunnelling or recrossing. The continuum is that of pure water at 25 °C at every temperature, which is a rough stand-in for a hot or concentrated bath, and its own entropy is counted in the energy. Bringing molecules together costs a gas's entropy here, so a barrier from the separate reactants probably grows too fast with temperature, by roughly 15 kJ/mol in 100 K, and these rates give no reliable activation energy."}, "known_errors": "These calculations missed their check against measurements, in every method. On 31 measured rates of molecules in water, ωB97M-V's barriers are 13 kJ/mol (17%) off on average, which is over a hundredfold in rate. It orders 49 of 53 clearly different pairs of molecules' rates rightly, but its differences are about as far off as the measured ones are large. Against 19 etch rates of Si, Ge and their compounds, each taken as one site's barrier, it's 27 kJ/mol (30%) off, and orders only 16 of 21 clear pairs rightly, so it doesn't predict selectivities. Its 22 activation energies are 30 kJ/mol (51%) too low on average. No molecule tested an oxidation, fluoride's attack on Si, or any bond of Si or Ge but Si–O, and nothing tested HfO₂, ZrO₂, a low-k film or any III–V compound but AlN. For Si–N bonds, ωB97M-V's barriers are 38 kJ/mol (40%) too low on average against six etch rates of silicon nitride, and they wrongly make it faster than silica in dilute HF. In our own tests, three new searches in place of the one, with an earlier and less thorough way of following them up, moved 102 barriers by 4 kJ/mol (6%) on average, 13 of them by over 10, and by at most 26. Converging and vibrating the structures again in a triple-zeta basis on every atom moved 21 smaller cases' barriers by 1.2 kJ/mol (1.4%) on average, and by at most 4. The forces leave out the grid's response. Adding it, on a finer grid, moved 34 structures' free energies by 0.3 kJ/mol on average (0.4% of a typical barrier), and by at most 3.", "separate_reactants": {"about": "The zero of every level is the cluster alone at 1 mol/L, and the etchant together with its waters at 13.8 mol/L, which is pure water's 55.3 shared among such clusters, each in the continuum.", "cluster": {"centre": "Si2", "centre's_charge": 1.95, "centre's_neighbours": [{"atoms": "Si2–N5", "group": "N(Si)(Si), which leaves", "length_ang": 1.698, "bond_order": 0.79, "charge": -1.35, "hydrogen_bonds_accepted": 0}, {"atoms": "Si2–N1", "group": "NH₂", "length_ang": 1.677, "bond_order": 0.87, "charge": -1.05, "hydrogen_bonds_accepted": 0, "angle_from_the_leaving_atom": 112}, {"atoms": "Si2–F3", "group": "F", "length_ang": 1.615, "bond_order": 0.62, "charge": -0.58, "hydrogen_bonds_accepted": 0, "angle_from_the_leaving_atom": 108}, {"atoms": "Si2–F4", "group": "F", "length_ang": 1.611, "bond_order": 0.63, "charge": -0.58, "hydrogen_bonds_accepted": 0, "angle_from_the_leaving_atom": 113}], "highest_filled_eV": -10.214, "lowest_empty_eV": 0.811}, "etchant_with_its_waters": {"molecules": "4 H₂O", "highest_filled_eV": -11.552}}, "mechanism": "associative: the centre takes a new group, and the bond breaks afterwards", "lowest_path_found": [{"point": "the reactants' complex", "molecules": "Si₃H₈N₂F₂ + 4 H₂O", "free_energy_at_25_C_kJ_per_mol": {"ωB97M-V": 20.7, "PBE0-D3(BJ)": 18.5, "r²SCAN-D4": 18.6, "LC-ωPBE-D3(BJ)": 21.0, "ωB97M-V in C-PCM": 26.1}, "energy_without_thermal_terms_by_ωB97M-V_kJ_per_mol": -24.9, "centre": "Si2", "centre's_charge": 1.94, "centre's_neighbours": [{"atoms": "Si2–N5", "group": "N(Si)(Si), which leaves", "length_ang": 1.699, "bond_order": 0.8, "charge": -1.34, "hydrogen_bonds_accepted": 0}, {"atoms": "Si2–N1", "group": "NH₂", "length_ang": 1.672, "bond_order": 0.88, "charge": -1.06, "hydrogen_bonds_accepted": 0, "angle_from_the_leaving_atom": 112}, {"atoms": "Si2–F3", "group": "F", "length_ang": 1.619, "bond_order": 0.61, "charge": -0.57, "hydrogen_bonds_accepted": 0, "angle_from_the_leaving_atom": 108}, {"atoms": "Si2–F4", "group": "F", "length_ang": 1.612, "bond_order": 0.63, "charge": -0.58, "hydrogen_bonds_accepted": 0, "angle_from_the_leaving_atom": 113}]}, {"point": "saddle 1", "what": "Between the two ends of its descents, Si2–O10 forms.", "unstable_mode_per_cm": "65i", "that_mode_mostly_changes": ["Si2–O10"], "free_energy_at_25_C_kJ_per_mol": {"ωB97M-V": 33.1, "PBE0-D3(BJ)": 35.9, "r²SCAN-D4": 33.0, "LC-ωPBE-D3(BJ)": 35.9, "ωB97M-V in C-PCM": 33.9}, "energy_without_thermal_terms_by_ωB97M-V_kJ_per_mol": -19.7, "centre": "Si2", "centre's_charge": 1.93, "centre's_neighbours": [{"atoms": "Si2–N5", "group": "N(Si)(Si), which leaves", "length_ang": 1.705, "bond_order": 0.78, "charge": -1.34, "hydrogen_bonds_accepted": 0}, {"atoms": "Si2–N1", "group": "NH₂", "length_ang": 1.705, "bond_order": 0.81, "charge": -1.02, "hydrogen_bonds_accepted": 1, "angle_from_the_leaving_atom": 120}, {"atoms": "Si2–F3", "group": "F", "length_ang": 1.612, "bond_order": 0.63, "charge": -0.58, "hydrogen_bonds_accepted": 0, "angle_from_the_leaving_atom": 112}, {"atoms": "Si2–F4", "group": "F", "length_ang": 1.631, "bond_order": 0.59, "charge": -0.59, "hydrogen_bonds_accepted": 0, "angle_from_the_leaving_atom": 104}, {"atoms": "Si2–O10", "group": "OH₂", "length_ang": 2.579, "bond_order": 0.11, "charge": -0.76, "hydrogen_bonds_accepted": 0, "angle_from_the_leaving_atom": 80}]}, {"point": "intermediate 1", "what": "an adduct", "molecules": "Si₃H₁₀N₂OF₂ + 3 H₂O", "free_energy_at_25_C_kJ_per_mol": {"ωB97M-V": 23.7, "PBE0-D3(BJ)": 24.6, "r²SCAN-D4": 19.6, "LC-ωPBE-D3(BJ)": 22.1, "ωB97M-V in C-PCM": 29.0}, "energy_without_thermal_terms_by_ωB97M-V_kJ_per_mol": -34.5, "centre": "Si2", "centre's_charge": 1.88, "centre's_neighbours": [{"atoms": "Si2–N5", "group": "N(Si)(Si), which leaves", "length_ang": 1.741, "bond_order": 0.72, "charge": -1.34, "hydrogen_bonds_accepted": 0}, {"atoms": "Si2–N1", "group": "NH₂", "length_ang": 1.728, "bond_order": 0.78, "charge": -1.01, "hydrogen_bonds_accepted": 1, "angle_from_the_leaving_atom": 123}, {"atoms": "Si2–F3", "group": "F", "length_ang": 1.639, "bond_order": 0.59, "charge": -0.6, "hydrogen_bonds_accepted": 0, "angle_from_the_leaving_atom": 116}, {"atoms": "Si2–F4", "group": "F", "length_ang": 1.699, "bond_order": 0.5, "charge": -0.63, "hydrogen_bonds_accepted": 0, "angle_from_the_leaving_atom": 94}, {"atoms": "Si2–O11", "group": "OH₂", "length_ang": 1.915, "bond_order": 0.38, "charge": -0.71, "hydrogen_bonds_accepted": 0, "angle_from_the_leaving_atom": 89}]}, {"point": "saddle 2", "what": "Between the two ends of its descents, H20 moves from O8 to N1, H22 moves from O9 to O8 and H27 moves from O11 to O9.", "unstable_mode_per_cm": "462i", "that_mode_mostly_changes": ["O8–H22", "O9–H22"], "free_energy_at_25_C_kJ_per_mol": {"ωB97M-V": 29.4, "PBE0-D3(BJ)": 24.2, "r²SCAN-D4": 12.8, "LC-ωPBE-D3(BJ)": 25.7, "ωB97M-V in C-PCM": 37.6}, "energy_without_thermal_terms_by_ωB97M-V_kJ_per_mol": -18.8, "centre": "Si2", "centre's_charge": 1.87, "centre's_neighbours": [{"atoms": "Si2–N5", "group": "N(Si)(Si), which leaves", "length_ang": 1.758, "bond_order": 0.71, "charge": -1.32, "hydrogen_bonds_accepted": 0}, {"atoms": "Si2–N1", "group": "NH₂", "length_ang": 1.766, "bond_order": 0.7, "charge": -0.98, "hydrogen_bonds_accepted": 1, "angle_from_the_leaving_atom": 124}, {"atoms": "Si2–F3", "group": "F", "length_ang": 1.735, "bond_order": 0.46, "charge": -0.64, "hydrogen_bonds_accepted": 0, "angle_from_the_leaving_atom": 91}, {"atoms": "Si2–F4", "group": "F", "length_ang": 1.729, "bond_order": 0.46, "charge": -0.64, "hydrogen_bonds_accepted": 0, "angle_from_the_leaving_atom": 91}, {"atoms": "Si2–O11", "group": "OH", "length_ang": 1.697, "bond_order": 0.66, "charge": -0.86, "hydrogen_bonds_accepted": 1, "angle_from_the_leaving_atom": 119}], "other_changing_bonds": [{"atoms": "N1–H20", "length_ang": 1.637, "bond_order": 0.19}, {"atoms": "O8–H20", "length_ang": 1.039, "bond_order": 0.65}, {"atoms": "O8–H22", "length_ang": 1.272, "bond_order": 0.37}, {"atoms": "O9–H22", "length_ang": 1.157, "bond_order": 0.47}, {"atoms": "O9–H27", "length_ang": 1.033, "bond_order": 0.64}, {"atoms": "O11–H27", "length_ang": 1.522, "bond_order": 0.19}], "other_imaginary_modes_counted_as_real_per_cm": ["32i"]}, {"point": "intermediate 2", "what": "an adduct", "molecules": "Si₃H₁₀N₂OF₂ + 3 H₂O", "free_energy_at_25_C_kJ_per_mol": {"ωB97M-V": -21.8, "PBE0-D3(BJ)": -19.5, "r²SCAN-D4": -25.7, "LC-ωPBE-D3(BJ)": -22.6, "ωB97M-V in C-PCM": -14.6}, "energy_without_thermal_terms_by_ωB97M-V_kJ_per_mol": -85.6, "centre": "Si2", "centre's_charge": 1.9, "centre's_neighbours": [{"atoms": "Si2–N5", "group": "N(Si)(Si), which leaves", "length_ang": 1.732, "bond_order": 0.76, "charge": -1.32, "hydrogen_bonds_accepted": 0}, {"atoms": "Si2–N1", "group": "NH₃", "length_ang": 1.865, "bond_order": 0.52, "charge": -0.79, "hydrogen_bonds_accepted": 0, "angle_from_the_leaving_atom": 117}, {"atoms": "Si2–F3", "group": "F", "length_ang": 1.732, "bond_order": 0.46, "charge": -0.61, "hydrogen_bonds_accepted": 1, "angle_from_the_leaving_atom": 92}, {"atoms": "Si2–F4", "group": "F", "length_ang": 1.696, "bond_order": 0.49, "charge": -0.63, "hydrogen_bonds_accepted": 0, "angle_from_the_leaving_atom": 94}, {"atoms": "Si2–O11", "group": "OH", "length_ang": 1.672, "bond_order": 0.72, "charge": -0.86, "hydrogen_bonds_accepted": 1, "angle_from_the_leaving_atom": 125}]}, {"point": "saddle 3", "what": "Between the two ends of its descents, Si2–O11 forms.", "unstable_mode_per_cm": "59i", "that_mode_mostly_changes": ["Si2–O11"], "free_energy_at_25_C_kJ_per_mol": {"ωB97M-V": -5.0, "PBE0-D3(BJ)": 0.3, "r²SCAN-D4": -8.0, "LC-ωPBE-D3(BJ)": -5.6, "ωB97M-V in C-PCM": 0.9}, "energy_without_thermal_terms_by_ωB97M-V_kJ_per_mol": -64.2, "centre": "Si2", "centre's_charge": 1.9, "centre's_neighbours": [{"atoms": "Si2–N5", "group": "N(Si)(Si), which leaves", "length_ang": 1.745, "bond_order": 0.68, "charge": -1.35, "hydrogen_bonds_accepted": 0}, {"atoms": "Si2–N1", "group": "NH₃", "length_ang": 1.946, "bond_order": 0.45, "charge": -0.76, "hydrogen_bonds_accepted": 0, "angle_from_the_leaving_atom": 97}, {"atoms": "Si2–F3", "group": "F", "length_ang": 1.661, "bond_order": 0.56, "charge": -0.6, "hydrogen_bonds_accepted": 0, "angle_from_the_leaving_atom": 104}, {"atoms": "Si2–F4", "group": "F", "length_ang": 1.68, "bond_order": 0.55, "charge": -0.62, "hydrogen_bonds_accepted": 0, "angle_from_the_leaving_atom": 102}, {"atoms": "Si2–O8", "group": "OH", "length_ang": 1.69, "bond_order": 0.67, "charge": -0.87, "hydrogen_bonds_accepted": 1, "angle_from_the_leaving_atom": 108}, {"atoms": "Si2–O11", "group": "OH₂", "length_ang": 2.978, "bond_order": 0.06, "charge": -0.81, "hydrogen_bonds_accepted": 0, "angle_from_the_leaving_atom": 174}], "other_imaginary_modes_counted_as_real_per_cm": ["7i"]}, {"point": "intermediate 3", "what": "an adduct", "molecules": "Si₃H₁₂N₂O₂F₂ + 2 H₂O", "free_energy_at_25_C_kJ_per_mol": {"ωB97M-V": -9.0, "PBE0-D3(BJ)": -3.1, "r²SCAN-D4": -14.0, "LC-ωPBE-D3(BJ)": -10.7, "ωB97M-V in C-PCM": -3.1}, "energy_without_thermal_terms_by_ωB97M-V_kJ_per_mol": -80.0, "centre": "Si2", "centre's_charge": 1.86, "centre's_neighbours": [{"atoms": "Si2–N5", "group": "N(Si)(Si), which leaves", "length_ang": 1.805, "bond_order": 0.62, "charge": -1.33, "hydrogen_bonds_accepted": 0}, {"atoms": "Si2–N1", "group": "NH₃", "length_ang": 1.962, "bond_order": 0.44, "charge": -0.75, "hydrogen_bonds_accepted": 0, "angle_from_the_leaving_atom": 91}, {"atoms": "Si2–F3", "group": "F", "length_ang": 1.689, "bond_order": 0.53, "charge": -0.63, "hydrogen_bonds_accepted": 0, "angle_from_the_leaving_atom": 97}, {"atoms": "Si2–F4", "group": "F", "length_ang": 1.699, "bond_order": 0.5, "charge": -0.62, "hydrogen_bonds_accepted": 0, "angle_from_the_leaving_atom": 94}, {"atoms": "Si2–O8", "group": "OH", "length_ang": 1.726, "bond_order": 0.58, "charge": -0.88, "hydrogen_bonds_accepted": 1, "angle_from_the_leaving_atom": 97}, {"atoms": "Si2–O11", "group": "OH₂", "length_ang": 2.0, "bond_order": 0.35, "charge": -0.69, "hydrogen_bonds_accepted": 0, "angle_from_the_leaving_atom": 176}]}, {"point": "saddle 4", "what": "Between the two ends of its descents, H20 moves from O9 to N5, H23 moves from O11 to O10 and H27 moves from O10 to O9.", "unstable_mode_per_cm": "602i", "that_mode_mostly_changes": ["O10–H27", "O9–H27"], "free_energy_at_25_C_kJ_per_mol": {"ωB97M-V": 29.4, "PBE0-D3(BJ)": 27.7, "r²SCAN-D4": 9.3, "LC-ωPBE-D3(BJ)": 23.2, "ωB97M-V in C-PCM": 37.0}, "energy_without_thermal_terms_by_ωB97M-V_kJ_per_mol": -32.4, "centre": "Si2", "centre's_charge": 1.85, "centre's_neighbours": [{"atoms": "Si2–N5", "group": "N(Si)(Si), which leaves", "length_ang": 1.9, "bond_order": 0.53, "charge": -1.27, "hydrogen_bonds_accepted": 1}, {"atoms": "Si2–N1", "group": "NH₃", "length_ang": 1.994, "bond_order": 0.41, "charge": -0.75, "hydrogen_bonds_accepted": 0, "angle_from_the_leaving_atom": 173}, {"atoms": "Si2–F3", "group": "F", "length_ang": 1.729, "bond_order": 0.47, "charge": -0.63, "hydrogen_bonds_accepted": 0, "angle_from_the_leaving_atom": 90}, {"atoms": "Si2–F4", "group": "F", "length_ang": 1.709, "bond_order": 0.49, "charge": -0.65, "hydrogen_bonds_accepted": 0, "angle_from_the_leaving_atom": 91}, {"atoms": "Si2–O8", "group": "OH", "length_ang": 1.742, "bond_order": 0.58, "charge": -0.95, "hydrogen_bonds_accepted": 0, "angle_from_the_leaving_atom": 94}, {"atoms": "Si2–O11", "group": "OH", "length_ang": 1.765, "bond_order": 0.54, "charge": -0.86, "hydrogen_bonds_accepted": 1, "angle_from_the_leaving_atom": 96}], "other_changing_bonds": [{"atoms": "N5–H20", "length_ang": 1.612, "bond_order": 0.2}, {"atoms": "O9–H20", "length_ang": 1.052, "bond_order": 0.63}, {"atoms": "O9–H27", "length_ang": 1.171, "bond_order": 0.46}, {"atoms": "O10–H23", "length_ang": 1.038, "bond_order": 0.64}, {"atoms": "O10–H27", "length_ang": 1.25, "bond_order": 0.38}, {"atoms": "O11–H23", "length_ang": 1.497, "bond_order": 0.2}]}, {"point": "intermediate 4", "what": "an adduct", "molecules": "Si₃H₁₂N₂O₂F₂ + 2 H₂O", "free_energy_at_25_C_kJ_per_mol": {"ωB97M-V": -25.7, "PBE0-D3(BJ)": -17.2, "r²SCAN-D4": -29.2, "LC-ωPBE-D3(BJ)": -28.0, "ωB97M-V in C-PCM": -23.3}, "energy_without_thermal_terms_by_ωB97M-V_kJ_per_mol": -96.0, "centre": "Si2", "centre's_charge": 1.87, "centre's_neighbours": [{"atoms": "Si2–N5", "group": "NH(Si)(Si), which leaves", "length_ang": 2.002, "bond_order": 0.41, "charge": -1.09, "hydrogen_bonds_accepted": 0}, {"atoms": "Si2–N1", "group": "NH₃", "length_ang": 1.951, "bond_order": 0.44, "charge": -0.76, "hydrogen_bonds_accepted": 0, "angle_from_the_leaving_atom": 173}, {"atoms": "Si2–F3", "group": "F", "length_ang": 1.696, "bond_order": 0.51, "charge": -0.64, "hydrogen_bonds_accepted": 0, "angle_from_the_leaving_atom": 88}, {"atoms": "Si2–F4", "group": "F", "length_ang": 1.719, "bond_order": 0.48, "charge": -0.63, "hydrogen_bonds_accepted": 0, "angle_from_the_leaving_atom": 88}, {"atoms": "Si2–O8", "group": "OH", "length_ang": 1.73, "bond_order": 0.59, "charge": -0.94, "hydrogen_bonds_accepted": 0, "angle_from_the_leaving_atom": 91}, {"atoms": "Si2–O11", "group": "OH", "length_ang": 1.732, "bond_order": 0.58, "charge": -0.89, "hydrogen_bonds_accepted": 1, "angle_from_the_leaving_atom": 93}], "imaginary_modes_counted_as_real_per_cm": ["81i"]}, {"point": "saddle 5", "what": "Between the two ends of its descents, Si2–N5 breaks.", "unstable_mode_per_cm": "99i", "that_mode_mostly_changes": ["Si2–N5"], "free_energy_at_25_C_kJ_per_mol": {"ωB97M-V": -19.5, "PBE0-D3(BJ)": -9.8, "r²SCAN-D4": -22.0, "LC-ωPBE-D3(BJ)": -17.4, "ωB97M-V in C-PCM": -14.3}, "energy_without_thermal_terms_by_ωB97M-V_kJ_per_mol": -84.9, "centre": "Si2", "centre's_charge": 1.9, "centre's_neighbours": [{"atoms": "Si2–N5", "group": "NH(Si)(Si), which leaves", "length_ang": 2.444, "bond_order": 0.2, "charge": -1.13, "hydrogen_bonds_accepted": 0}, {"atoms": "Si2–N1", "group": "NH₃", "length_ang": 1.927, "bond_order": 0.46, "charge": -0.77, "hydrogen_bonds_accepted": 0, "angle_from_the_leaving_atom": 83}, {"atoms": "Si2–F3", "group": "F", "length_ang": 1.683, "bond_order": 0.53, "charge": -0.61, "hydrogen_bonds_accepted": 0, "angle_from_the_leaving_atom": 82}, {"atoms": "Si2–F4", "group": "F", "length_ang": 1.686, "bond_order": 0.52, "charge": -0.61, "hydrogen_bonds_accepted": 0, "angle_from_the_leaving_atom": 80}, {"atoms": "Si2–O8", "group": "OH", "length_ang": 1.689, "bond_order": 0.67, "charge": -0.94, "hydrogen_bonds_accepted": 0, "angle_from_the_leaving_atom": 177}, {"atoms": "Si2–O11", "group": "OH", "length_ang": 1.707, "bond_order": 0.63, "charge": -0.89, "hydrogen_bonds_accepted": 1, "angle_from_the_leaving_atom": 85}]}, {"point": "the products' complex", "molecules": "SiH₅NO₂F₂ + Si₂H₇N + 2 H₂O", "free_energy_at_25_C_kJ_per_mol": {"ωB97M-V": -57.8, "PBE0-D3(BJ)": -57.9, "r²SCAN-D4": -66.2, "LC-ωPBE-D3(BJ)": -58.2, "ωB97M-V in C-PCM": -55.1}, "energy_without_thermal_terms_by_ωB97M-V_kJ_per_mol": -118.4, "centre": "Si2", "centre's_charge": 1.97, "centre's_neighbours": [{"atoms": "Si2–N5", "group": "NH(Si)(Si), which leaves", "length_ang": 4.093, "bond_order": 0, "charge": -1.18, "hydrogen_bonds_accepted": 1}, {"atoms": "Si2–N1", "group": "NH₃", "length_ang": 1.927, "bond_order": 0.45, "charge": -0.78, "hydrogen_bonds_accepted": 0}, {"atoms": "Si2–F3", "group": "F", "length_ang": 1.639, "bond_order": 0.59, "charge": -0.6, "hydrogen_bonds_accepted": 0}, {"atoms": "Si2–F4", "group": "F", "length_ang": 1.693, "bond_order": 0.53, "charge": -0.64, "hydrogen_bonds_accepted": 0}, {"atoms": "Si2–O8", "group": "OH", "length_ang": 1.663, "bond_order": 0.71, "charge": -0.9, "hydrogen_bonds_accepted": 1}, {"atoms": "Si2–O11", "group": "OH", "length_ang": 1.667, "bond_order": 0.7, "charge": -0.89, "hydrogen_bonds_accepted": 1}]}], "net_reaction": {"about": "That bond's reaction with the neutral reagent, between separate molecules in the continuum with no explicit water, each at 1 mol/L but for water, which is pure. Against eight measured equilibria, ωB97M-V's net reactions are 28 kJ/mol (109%) too favourable for the four in which HF replaces a borate's OH, and 6 (47%) off on average for the rest.", "smiles": "N[Si](F)(F)N([SiH3])[SiH3] + O >> N[Si](O)(F)F + [SiH3]N[SiH3]", "free_energy_at_25_C_kJ_per_mol": {"ωB97M-V": -40.7, "PBE0-D3(BJ)": -38.1, "r²SCAN-D4": -44.2, "LC-ωPBE-D3(BJ)": -35.8, "CCSD(T)": -40.6, "ωB97M-V in C-PCM": -44.8}, "energy_without_thermal_terms_by_ωB97M-V_kJ_per_mol": -18.5}, "other_saddles_or_held_points": {"about": "These are the structures' own B3LYP-D4 energies, with no thermal terms, above the reactants' complex. None is on the paths above.", "list": [{"between": ["intermediate 2", "an adduct"], "is_a_saddle": true, "energy_kJ_per_mol": -7.2, "changing_bonds_ang": ["N–H 1.58", "O–H 1.05", "O–H 1.20", "O–H 1.23"]}, {"between": ["the products' complex", "an adduct"], "is_a_saddle": true, "energy_kJ_per_mol": 1.9, "changing_bonds_ang": ["Si–N 2.33"]}, {"between": ["an adduct", "an adduct"], "is_a_saddle": true, "energy_kJ_per_mol": 15.4, "changing_bonds_ang": ["N–H 1.32", "O–H 1.22"]}, {"between": ["the products' complex", "intermediate 3"], "is_a_saddle": true, "energy_kJ_per_mol": 16.4, "changing_bonds_ang": ["Si–N 1.95", "N–H 1.43", "O–H 1.03", "O–H 1.13", "O–H 1.54"]}]}, "starts_in_the_search": 10392, "series": ["Si–N(SiH₃)₂, with NH₂ or F on the centre, in which what changes is the number of F groups on the centre", "Si(NH₂)F₂–N(SiH₃)₂ with each etchant"], "structures_ang": {"the separate cluster": ["N 1.735 1.471 -0.707", "Si 0.326 1.342 0.193", "F 0.452 1.795 1.737", "F -0.692 2.445 -0.391", "N -0.315 -0.230 0.157", "Si -1.493 -0.810 1.329", "Si 0.149 -1.332 -1.137", "H 2.007 2.350 -1.144", "H 2.539 0.867 -0.544", "H -1.907 0.328 2.180", "H -2.674 -1.357 0.619", "H -0.908 -1.881 2.170", "H 1.595 -1.646 -1.083", "H -0.629 -2.575 -0.913", "H -0.184 -0.768 -2.466"], "the reactants' complex": ["N -1.626 1.426 -0.306", "Si -0.030 1.771 -0.662", "F 0.556 1.088 -2.008", "F 0.036 3.333 -1.055", "N 1.009 1.368 0.621", "Si 2.712 0.963 0.441", "Si 0.388 1.436 2.271", "O -2.136 -1.430 0.553", "O 0.405 -2.412 0.726", "O 0.713 -1.903 -1.959", "O -2.032 -1.736 -2.177", "H -1.912 0.501 0.026", "H -2.391 1.934 -0.745", "H 3.068 1.001 -0.994", "H 2.965 -0.393 0.988", "H 3.548 1.933 1.187", "H -0.571 0.343 2.541", "H 1.567 1.277 3.157", "H -0.263 2.740 2.534", "H -1.236 -1.795 0.748", "H -2.755 -1.946 1.089", "H 0.636 -2.210 -0.215", "H 1.058 -1.936 1.260", "H -0.260 -1.844 -2.127", "H 1.030 -0.999 -2.109", "H -2.292 -0.891 -2.575", "H -2.186 -1.618 -1.208"], "saddle 1": ["N 1.802 0.782 -1.130", "Si 1.869 0.420 0.535", "F 2.365 1.614 1.497", "F 3.176 -0.554 0.578", "N 0.639 -0.507 1.266", "Si 0.629 -2.252 1.065", "Si -0.577 0.125 2.365", "O -2.150 -0.837 -1.391", "O 0.269 -1.099 -2.618", "O -0.063 2.127 0.482", "O -2.224 1.873 -1.138", "H 2.692 0.763 -1.629", "H 1.260 1.600 -1.405", "H 1.281 -2.606 -0.216", "H -0.778 -2.718 1.049", "H 1.338 -2.937 2.175", "H -1.869 0.433 1.716", "H -0.082 1.269 3.157", "H -0.839 -0.998 3.312", "H -2.829 -1.199 -1.980", "H -1.289 -0.995 -1.859", "H 0.837 -0.483 -2.086", "H 0.660 -1.975 -2.481", "H 0.058 3.048 0.755", "H -0.866 2.104 -0.099", "H -3.045 2.115 -0.682", "H -2.266 0.886 -1.239"], "intermediate 1": ["N 0.281 -1.134 -1.683", "Si 0.358 -1.282 0.037", "F -0.452 -2.481 0.808", "F 1.773 -2.219 -0.048", "N 1.083 -0.078 1.065", "Si 0.184 0.744 2.311", "Si 2.804 0.180 0.958", "O 0.957 1.518 -2.424", "O -1.380 1.969 -1.092", "O -3.524 -1.690 -0.184", "O -1.294 -0.321 0.161", "H -0.622 -1.001 -2.133", "H 0.863 -1.763 -2.232", "H -0.550 1.941 1.829", "H -0.771 -0.161 2.992", "H 1.167 1.209 3.325", "H 3.095 1.541 1.478", "H 3.259 0.126 -0.451", "H 3.605 -0.781 1.759", "H 0.872 0.564 -2.160", "H 1.766 1.832 -1.993", "H -0.513 1.963 -1.575", "H -1.305 2.680 -0.437", "H -4.194 -1.195 -0.682", "H -3.950 -1.900 0.663", "H -2.151 -0.827 0.032", "H -1.364 0.565 -0.325"], "saddle 2": ["N -0.131 -0.686 -1.846", "Si -0.177 0.178 -0.307", "F -1.369 -0.936 0.284", "F 1.061 1.232 -0.895", "N -1.243 1.540 0.011", "Si -2.827 1.236 0.665", "Si -0.683 3.149 -0.349", "O 2.072 -2.195 -1.929", "O 3.089 -1.347 0.099", "O 0.045 -2.088 2.824", "O 0.902 -0.324 0.902", "H 0.068 -0.100 -2.657", "H -0.951 -1.258 -2.050", "H -3.513 2.547 0.819", "H -2.804 0.613 2.012", "H -3.686 0.414 -0.224", "H -0.392 3.365 -1.789", "H -1.770 4.098 0.008", "H 0.507 3.553 0.441", "H 1.175 -1.670 -1.916", "H 0.451 -1.894 3.684", "H 2.679 -1.792 -0.887", "H 3.759 -0.673 -0.107", "H 1.848 -3.135 -1.834", "H -0.909 -2.012 2.983", "H 0.534 -0.955 1.567", "H 2.266 -0.861 0.492"], "intermediate 2": ["N -0.734 -1.368 -0.219", "Si -0.160 0.406 -0.207", "F -0.338 0.329 1.514", "F 0.056 0.264 -1.883", "N -1.374 1.633 -0.350", "Si -2.249 2.162 1.072", "Si -1.709 2.315 -1.929", "O 1.215 -1.723 2.805", "O 1.617 -2.892 0.269", "O 3.192 -1.187 -1.155", "O 1.481 0.685 -0.045", "H -1.170 -1.633 -1.108", "H -1.402 -1.573 0.531", "H -3.270 3.142 0.628", "H -1.381 2.841 2.065", "H -2.966 1.047 1.737", "H -0.496 2.881 -2.565", "H -2.329 1.337 -2.855", "H -2.674 3.427 -1.742", "H 0.074 -2.020 -0.077", "H 0.655 -0.977 2.527", "H 2.666 -0.428 -0.812", "H 2.291 -2.403 -0.268", "H 1.406 -2.194 1.967", "H 4.091 -1.045 -0.820", "H 1.782 0.803 0.868", "H 1.724 -3.831 0.055"], "saddle 3": ["N 1.055 0.278 0.663", "Si -0.298 0.583 -0.702", "F 0.821 1.626 -1.349", "F -1.082 0.561 -2.188", "N -1.330 1.616 0.254", "Si -1.087 3.338 0.203", "Si -2.580 0.870 1.205", "O -0.755 -1.015 -0.399", "O 0.426 -3.041 1.014", "O 2.807 -2.486 -0.226", "O 1.679 -0.996 -2.272", "H 1.830 -0.307 0.332", "H 0.671 -0.191 1.489", "H -2.117 3.992 1.045", "H 0.252 3.716 0.725", "H -1.199 3.872 -1.178", "H -3.347 1.933 1.898", "H -2.016 -0.042 2.233", "H -3.522 0.084 0.369", "H 0.007 -3.879 0.769", "H -1.363 -1.383 -1.057", "H 1.469 1.158 0.983", "H 3.298 -3.286 -0.466", "H -0.072 -2.347 0.519", "H 2.150 -1.555 -1.611", "H 2.308 -0.294 -2.494", "H 1.995 -2.805 0.242"], "intermediate 3": ["N -1.242 -0.526 -0.009", "Si 0.660 -0.495 0.468", "F 2.215 -0.452 1.127", "F 0.497 -2.137 0.875", "N 1.140 -0.839 -1.237", "Si 1.404 -2.473 -1.727", "Si 1.365 0.500 -2.303", "O 0.573 1.222 0.317", "O -1.548 2.860 0.507", "O -1.920 1.453 2.805", "O 0.039 -0.236 2.351", "H -1.511 -1.454 -0.347", "H -1.887 -0.291 0.751", "H 1.874 -2.490 -3.139", "H 0.170 -3.305 -1.679", "H 2.440 -3.172 -0.921", "H 1.782 -0.016 -3.635", "H 2.424 1.449 -1.867", "H 0.121 1.286 -2.527", "H -0.717 0.406 2.545", "H -0.757 2.280 0.346", "H -1.440 0.132 -0.769", "H -0.164 -1.066 2.812", "H -2.158 2.665 -0.221", "H -1.935 2.007 1.982", "H 1.355 1.678 0.658", "H -2.783 1.012 2.836"], "saddle 4": ["N 0.339 2.780 1.287", "Si 0.002 0.892 0.743", "F -1.366 1.011 1.793", "F -0.914 1.575 -0.528", "N -0.533 -0.855 0.221", "Si -2.189 -1.275 0.589", "Si 0.633 -2.120 0.521", "O 1.028 0.336 2.037", "O -0.687 -0.761 -2.436", "O 1.164 0.736 -2.814", "O 1.414 0.981 -0.312", "H 1.022 3.234 0.675", "H 0.707 2.837 2.239", "H -2.483 -2.570 -0.093", "H -2.458 -1.507 2.031", "H -3.146 -0.279 0.060", "H 2.001 -1.722 0.125", "H 0.261 -3.299 -0.312", "H 0.654 -2.599 1.929", "H -0.634 -0.825 -1.388", "H 0.528 0.079 2.823", "H -0.514 3.346 1.258", "H 1.356 0.874 -1.804", "H -0.547 -1.654 -2.792", "H 1.942 0.293 -3.191", "H 2.201 0.567 0.067", "H 0.219 -0.077 -2.726"], "intermediate 4": ["N 0.349 -0.790 2.958", "Si -0.003 -0.564 1.052", "F -0.726 0.921 1.433", "F -1.507 -1.350 1.326", "N -0.583 -0.268 -0.841", "Si 0.440 -1.150 -2.029", "Si -2.353 -0.468 -1.104", "O 0.742 -2.068 0.631", "O -0.334 2.537 -1.534", "O 1.834 2.808 0.099", "O 1.498 0.267 0.810", "H 1.025 -0.101 3.299", "H 0.736 -1.714 3.169", "H 0.153 -0.526 -3.346", "H 1.872 -0.980 -1.732", "H 0.023 -2.564 -2.084", "H -2.702 -1.901 -1.056", "H -3.113 0.346 -0.141", "H -2.622 0.034 -2.475", "H -0.418 0.747 -1.029", "H 0.144 -2.825 0.681", "H -0.498 -0.685 3.523", "H 1.728 1.868 0.419", "H -0.044 2.626 -2.454", "H 1.673 3.362 0.877", "H 2.223 -0.311 0.538", "H 0.465 2.750 -0.989"], "saddle 5": ["N -0.596 0.871 1.508", "Si 0.228 -0.866 1.371", "F 0.819 -2.348 0.834", "F -1.324 -1.518 1.458", "N -0.435 -0.683 -0.974", "Si 0.642 -1.677 -1.961", "Si -2.179 -0.910 -1.167", "O 0.589 -0.993 3.016", "O -0.328 2.314 -1.086", "O 2.199 2.441 -0.074", "O 1.634 -0.034 0.876", "H -1.552 0.810 1.871", "H -0.633 1.421 0.634", "H 0.517 -1.271 -3.387", "H 2.051 -1.493 -1.558", "H 0.222 -3.090 -1.846", "H -2.520 -2.325 -0.914", "H -2.903 0.007 -0.263", "H -2.575 -0.584 -2.564", "H -0.231 0.310 -1.160", "H -0.059 -1.494 3.529", "H -0.065 1.438 2.176", "H 2.029 1.552 0.332", "H -0.811 3.149 -1.169", "H 2.332 3.041 0.675", "H 2.364 -0.617 0.627", "H 0.584 2.550 -0.784"], "the products' complex": ["N 1.272 -1.590 -1.252", "Si -0.088 -2.440 -0.184", "F 0.582 -3.875 -0.606", "F -1.268 -3.231 0.736", "N 0.158 1.329 1.391", "Si 1.360 2.301 2.185", "Si -1.562 1.578 1.385", "O 0.547 -1.642 1.129", "O 0.985 1.357 -1.443", "O -1.272 0.486 -2.816", "O -1.215 -1.773 -1.215", "H 1.209 -0.554 -1.266", "H 1.234 -1.895 -2.229", "H 2.678 2.063 1.545", "H 0.970 3.723 2.035", "H 1.496 2.001 3.636", "H -2.235 1.031 2.595", "H -2.153 0.916 0.198", "H -1.810 3.039 1.331", "H 0.412 0.332 1.320", "H 0.125 -1.859 1.974", "H 2.211 -1.822 -0.914", "H -1.077 0.233 -3.731", "H 0.173 1.179 -1.970", "H -1.267 -0.358 -2.310", "H -2.135 -1.993 -1.003", "H 0.668 1.463 -0.521"]}, "run_times": ["search by a learned potential (OrbMol-v2) plus a model of solvation (27 atoms): 988 s on 32 vCPUs (AMD EPYC).", "convergence of saddles, with the descents to their ends, by B3LYP-D4 in C-PCM water, in PySCF, 10 runs (27 atoms): 348 to 1,050 s each on 8 vCPUs (AMD EPYC, Intel Xeon).", "relaxation of the lowest candidates by B3LYP-D4 in C-PCM water, in PySCF, 7 runs (27 atoms): 130 to 591 s each on 8 vCPUs (AMD EPYC).", "vibrations by B3LYP-D4 in C-PCM water, in PySCF, 12 runs (15 to 27 atoms): 190 to 1,588 s each on 16 vCPUs (AMD EPYC).", "search by a learned potential (OrbMol-v2) plus a model of solvation, 2 runs (12 to 15 atoms): 185 to 287 s each on 16 vCPUs (AMD EPYC).", "relaxation of the lowest candidates by B3LYP-D4 in C-PCM water, in PySCF, 5 runs (3 to 15 atoms): 17 to 172 s each on 4 vCPUs (AMD EPYC).", "vibrations by B3LYP-D4 in C-PCM water, in PySCF, 4 runs (3 to 12 atoms): 7 to 235 s each on 4 vCPUs (AMD EPYC, Intel Xeon).", "search by a learned potential (OrbMol-v2) plus a model of solvation, 3 runs (3 to 10 atoms): 10 to 170 s each on 4 vCPUs (AMD EPYC).", "def2-TZVPD single points in PySCF, in four functionals in SMD water, and in ωB97M-V also in C-PCM and a vacuum, 16 runs (3 to 27 atoms): 18 to 1,250 s each on 4 vCPUs (AMD EPYC, Intel Xeon)."]}